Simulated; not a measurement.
{"formula": "Cd2TeSe", "space_group": "I-42d", "property": "electric field gradients and quadrupole couplings", "method": {"name": "r²SCAN+rVV10", "program": "dft", "known_error": "In our tests on 74 crystals, 83 quadrupole couplings of various elements lay typically 10% from the measured ones, and within 25% four times in five, though small ones can be far off."}, "notes": ["The gradients are for atoms at rest. Vzz is the tensor's principal value of largest size.", "Spin–orbit coupling is left out, which can move the gradients at and beside Te. In our tests it moved some heavy elements' by next to nothing, and Bi's in Bi₂Se₃ by over half.", "The remaining notes are on the crystal's structure and ground state.", "Without spin–orbit coupling, a narrow gap in r²SCAN+rVV10 of a compound of Sb, Te, Hg or Tl can be too wide as well as too narrow.", "With spin–orbit coupling a gap in r²SCAN+rVV10 is usually too narrow, so it needn't be nearer the real one than the gap without."], "structure": {"cell": {"a": 6.308, "c": 12.609}, "sites": [["Cd", "8d", 0.2721, 0.25, 0.125], ["Te", "4a", 0, 0, 0], ["Se", "4b", 0, 0, 0.5]], "relaxed_in": "r²SCAN+rVV10", "starting_structure": "a calculated one from the Alexandria database"}, "values": {"sites": {"Cd": {"Vzz_1e21_V_per_m2": -1.24, "asymmetry": 0.65, "Vzz_axis": "at 33° to its shortest bond (to Se)"}, "Te": {"Vzz_1e21_V_per_m2": -2.81, "asymmetry": 0.0}, "Se": {"Vzz_1e21_V_per_m2": 1.92, "asymmetry": 0.0}}}, "ground_state": {"method": "r²SCAN+rVV10", "program": "dft", "energy_above_hull_meV_per_atom": 7, "magnetic_order": "none"}, "run_times": {"this_property": ["r²SCAN+rVV10 single point with electric field gradients (8 atoms, 147 k-points): 24 s on 4 vCPUs (AMD EPYC)."]}}